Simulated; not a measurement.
{"formula": "Ni7Sn", "space_group": "Fm-3m", "property": "Mössbauer parameters", "of": {"nucleus": "119Sn"}, "method": {"name": "r²SCAN", "program": "dft", "known_error": "In our tests its isomer shifts missed 27 measured ones by 0.12 mm/s on average, and its splittings were typically a quarter off, and too large for tin(II)."}, "notes": ["The parameters are for atoms at rest. Velocities are for the γ ray of 23.87 keV.", "The hyperfine field rests on the calculated magnetic order, leaves out its orbital and dipolar parts, and isn't given as a value. At Sb in Pd₂MnSb it was 15% too large (Phys. Rev. C 13, OSTI 7362589).", "The isomer shift is against CaSnO₃ or SnO₂, from the density at the nucleus by a straight line that is fitted to the measured shifts of 27 sites. How well it ranks similar crystals hasn't been tested.", "The values leave out spin–orbit coupling.", "The remaining notes are on the crystal's structure and ground state.", "r²SCAN can give a metal moments that are too large, or that the real one lacks, and can choose the wrong order."], "structure": {"cell": {"a": 7.195}, "sites": [["Ni", "4a", 0, 0, 0], ["Ni", "24d", 0, 0.25, 0.25], ["Sn", "4b", 0.5, 0.5, 0.5]], "relaxed_in": "r²SCAN", "starting_structure": "a calculated one from the Alexandria database"}, "values": {"sites": {"Sn": {"isomer_shift_mm_per_s": 1.41, "quadrupole_splitting_mm_per_s": 0, "contact_hyperfine_field_T": null}}}, "ground_state": {"method": "r²SCAN", "program": "dft", "energy_above_hull_meV_per_atom": 73, "magnetic_order": "ferromagnetic"}, "notes_on_the_results": {"notes": ["At Sn the calculation gives a contact hyperfine field of +15.5 T, counted as positive along the crystal's net spin moment.", "By Löwdin's projections, Sn's valence shell holds 1.44 s and 3.20 p electrons. These counts move charge from anions to cations, so they compare only between sites with like neighbours, and to about 0.03 electron. In a few test crystals an s electron was worth about +3.6 mm/s of shift, and a p electron −0.4."]}, "run_times": {"this_property": ["r²SCAN single point with electric field gradients, 2 runs (8 atoms, spin-polarised): 67 s (2,000 k-points) and 2.6 min (16×16×16 k-mesh) on 16 vCPUs (AMD EPYC).", "r²SCAN single point with electric field gradients, with its SCF unconverged, 2 runs (8 atoms, 2,000 k-points, spin-polarised): 3.6 to 6.6 min each on 4 vCPUs (AMD EPYC).", "r²SCAN single point (8 atoms, 1,024 k-points, spin-polarised): 3.0 min on 4 vCPUs (AMD EPYC).", "Together these used 1.9 vCPU-hours."]}}